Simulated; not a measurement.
{"formula": "ScTiO", "space_group": "P4/nmm", "property": "Bader charges", "method": {"name": "r²SCAN, with Bader's analysis of the density", "program": "our DFT code", "known_error": "In our tests on over 100 crystals, our DFT code's and VASP's mean charges of an element differed by 0.01 e in the median, and by about 0.3 e at most, in perchlorates, where our DFT code's match a calculation with all the electrons."}, "notes": ["A Bader charge is not an oxidation state: in a salt it's usually smaller, and in an alloy it also counts how the atoms share the space.", "Our own script averages the atoms' charges, and gives any maximum of the density on a bond between two like atoms of a non-metal or metalloid to those atoms.", "Electrons between the atoms, as in an electride, count as an atom's unless the density has a maximum there.", "The remaining notes are on the crystal's structure and ground state.", "Without a U, r²SCAN can turn an insulating oxide or halide with moments into a metal.", "r²SCAN can give a metal moments that are too large, or that the real one lacks, and can choose the wrong order."], "caution": "The crystal's structure or ground state is in some doubt; see the notes after the results.", "values": {"mean_charges_e": {"Sc": 1.58, "Ti": -0.05, "O": -1.54}, "mean_basin_volumes_Å3": {"Sc": 10.4, "Ti": 17.4, "O": 12.2}}, "structure": {"origin_choice": 2, "cell": {"a": 3.191, "c": 7.862}, "sites": [["Sc", "2c", 0.25, 0.25, 0.1511], ["Ti", "2c", 0.25, 0.25, 0.5936], ["O", "2c", 0.25, 0.25, 0.872]], "relaxed_in": "r²SCAN", "starting_structure": "a calculated one from the Alexandria database"}, "ground_state": {"method": "r²SCAN", "program": "our DFT code", "energy_above_hull_meV_per_atom": 29, "magnetic_order": "antiferromagnetic"}, "notes_on_the_results": {"notes": ["The remaining notes are on the crystal's structure and ground state.", "In its magnetic order, a distortion strains the crystal by up to 1.0%, which is averaged out in the structure that is given."]}, "run_times": {"this_property": ["Our DFT code, r²SCAN single point with Bader charges (12 atoms, 560 k-points, spin-polarised): 26 s on 16 vCPUs (AMD EPYC)."]}}